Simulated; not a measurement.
{"formula": "SrAg2MgF6", "space_group": "P2_1/c", "property": "refractive index and optical absorption", "method": {"name": "r²SCAN by independent particles, moved to HSE06's gap, without excitons, local fields, phonons or spin–orbit coupling", "program": "dft", "known_error": "In our tests on 54 crystals with direct gaps over 1.2 eV, it missed the refractive index measured below the gap by 3% on average, while Abbe numbers were about a quarter too high, and absorption near the edge was often only half the measured."}, "notes": ["The onsets rest on HSE06's gap, which is too narrow in such halides, and leave out excitons, which lower a real edge and so take back part of that error. In our tests on five, that gap lay from 1.5 eV under the measured edge of absorption to 0.3 above it.", "The remaining notes are on the crystal's structure and ground state.", "r²SCAN puts Cu's and Ag's filled d levels too high, so such a compound's gap is typically 1 to 2 eV too narrow, and can close."], "caution": "Some of these results are doubtful; see the notes after them.", "structure": {"cell": {"a": 5.778, "b": 5.971, "c": 10.028, "beta": 124.09}, "sites": [["Ag", "4e", 0.2703, 0.0556, 0.7509], ["Sr", "2a", 0, 0, 0], ["Mg", "2d", 0.5, 0, 0.5], ["F", "4e", 0.1578, 0.0559, 0.2779], ["F", "4e", 0.2839, 0.6774, 0.0599], ["F", "4e", 0.4027, 0.2238, 0.0712]], "relaxed_in": "r²SCAN", "starting_structure": "a calculated one from the Alexandria database"}, "values": {"refractive_index_at_long_wavelengths": 1.56, "electronic_permittivity": 2.44, "refractive_index_at_589_nm": 1.57, "birefringence_at_long_wavelengths": 0.006, "birefringence_at_589_nm": 0.006, "abbe_number": 62, "onset_of_direct_absorption_at_1_per_μm_eV": 4.99, "onset_above_band_gap_eV": 0.82, "onset_of_direct_absorption_at_10_per_μm_eV": 6.99, "direct_absorption_at_589_nm_per_μm": 0, "efficiency_of_an_ideal_solar_cell_0.5_μm_thick_by_direct_absorption_percent": 0.0}, "ground_state": {"method": "r²SCAN", "program": "dft", "energy_above_hull_meV_per_atom": 65, "magnetic_order": "none"}, "notes_on_the_results": {"notes": ["Every transition is moved up by 1.50 eV, which makes the least direct gap 4.28 eV, as in HSE06. The band gap in HSE06 is 4.17 eV, and without phonons nothing is absorbed between the two.", "The transition across r²SCAN's least direct gap, at Γ, is weak: its Kane energy 2|p|²/m is 0.01 eV, as a mean over polarisations. That is summed over the 2 transitions within about 0.03 eV of the lowest. The first transition at that point whose mean Kane energy is 1 eV or more lies 2.46 eV higher.", "Direct absorption that is under 1 per μm, but can still matter in a thick piece, begins at the least direct gap of 4.28 eV.", "Some polarisation reaches 1 per μm at 4.89 eV, and at 5.16 eV all of them do, a spread of 0.27 eV. The first polarisation lies along a and the last perpendicular to the ab plane, 89° apart.", "Up to 11 eV, the mean ε₂, smoothed, has a peak of 2.6 at 10.0 eV.", "Spin–orbit coupling, which is left out, narrows the band gap by 0.08 eV, and may move the onsets by as much."]}, "run_times": {"this_property": ["HSE06 single point with band energies (20 atoms, 36 k-points, bands at 6 k-points): 31 s on 16 vCPUs (AMD EPYC).", "r²SCAN single point with independent-particle optics, 2 runs (20 atoms, 60 k-points): 27 s (1 k-point for the optics, 42 empty bands) and 7.0 min (72 empty bands) on 4 vCPUs (AMD EPYC).", "Together these used 38 vCPU-minutes."]}}